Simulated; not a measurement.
{"formula": "Ba2PO3N", "space_group": "Pnma", "property": "Raman spectrum", "method": {"name": "harmonic modes at Γ, from force constants, Born charges and Raman tensors by perturbation theory in r²SCAN, with Placzek's formula for a powder's areas at 532 nm and 300 K, off resonance", "program": "The DFT code, with our own scripts for the modes, their symmetries and their areas", "known_error": "In our tests on 40 insulators, half of 110 measured Raman lines were met within 1.4%, and nine in ten within 7%; the line of largest area was the one that is measured strongest in 8 of 10 crystals (whose spectra we took from memory), and no efficiency was set against a measured one."}, "notes": ["Strongest means of largest area. Widths aren't calculated, and a narrow line may stand taller.", "Only a few kinds of bond are examined in naming a mode's motion, so it may also stretch others.", "The remaining notes are on the crystal's structure and ground state.", "The gap in r²SCAN is typically 20 to 30% too narrow, by our tests."], "structure": {"cell": {"a": 7.567, "b": 5.771, "c": 10.287}, "sites": [["Ba", "4c", -0.0025, 0.25, 0.1956], ["Ba", "4c", 0.3413, 0.25, 0.9147], ["P", "4c", 0.2704, 0.25, 0.5778], ["O", "4c", 0.4785, 0.25, 0.5825], ["O", "8d", 0.2107, 0.0323, 0.6601], ["N", "4c", 0.1835, 0.25, 0.438]], "relaxed_in": "r²SCAN", "starting_structure": "a calculated one from the Open Quantum Materials Database"}, "values": {"lines_allowed_by_symmetry": 42, "strongest_line_cm-1": 1040, "strongest_line_percent_of_area": 21, "strongest_line_efficiency_1e-9_per_cm_per_sr": 61, "total_efficiency_1e-9_per_cm_per_sr": 290, "lines": [{"frequency_cm-1": 62, "symmetry": "B1g", "area_percent_of_strongest": 7, "kinetic_energy_and_motion": "Ba 84%"}, {"frequency_cm-1": 66, "symmetry": "Ag", "area_percent_of_strongest": 30, "kinetic_energy_and_motion": "Ba 83%"}, {"frequency_cm-1": 71, "symmetry": "B3g", "area_percent_of_strongest": "<1", "kinetic_energy_and_motion": "Ba 82%"}, {"frequency_cm-1": 74, "symmetry": "B2g", "area_percent_of_strongest": 7, "kinetic_energy_and_motion": "Ba 100%"}, {"frequency_cm-1": 79, "symmetry": "Ag", "area_percent_of_strongest": 8, "kinetic_energy_and_motion": "Ba 91%"}, {"frequency_cm-1": 86, "symmetry": "B3g", "area_percent_of_strongest": "<1", "kinetic_energy_and_motion": "Ba 61%, O 30%"}, {"frequency_cm-1": 88, "symmetry": "Ag", "area_percent_of_strongest": 29, "kinetic_energy_and_motion": "Ba 96%"}, {"frequency_cm-1": 97, "symmetry": "B2g", "area_percent_of_strongest": "<1", "kinetic_energy_and_motion": "Ba 99%"}, {"frequency_cm-1": 102, "symmetry": "B1g", "area_percent_of_strongest": 12, "kinetic_energy_and_motion": "Ba 74%, O 19%"}, {"frequency_cm-1": 104, "symmetry": "Ag", "area_percent_of_strongest": 11, "kinetic_energy_and_motion": "Ba 85%"}, {"frequency_cm-1": 111, "symmetry": "B3g", "area_percent_of_strongest": 13, "kinetic_energy_and_motion": "O 53%, Ba 38%"}, {"frequency_cm-1": 123, "symmetry": "B1g", "area_percent_of_strongest": 14, "kinetic_energy_and_motion": "O 64%, Ba 25%; turns PNO₃ groups"}, {"frequency_cm-1": 128, "symmetry": "B2g", "area_percent_of_strongest": 2, "kinetic_energy_and_motion": "Ba 91%"}, {"frequency_cm-1": 141, "symmetry": "B2g", "area_percent_of_strongest": "<1", "kinetic_energy_and_motion": "Ba 75%"}, {"frequency_cm-1": 155, "symmetry": "Ag", "area_percent_of_strongest": 3, "kinetic_energy_and_motion": "O 48%, Ba 25%, P 17%; shifts PNO₃ groups"}, {"frequency_cm-1": 160, "symmetry": "B3g", "area_percent_of_strongest": 7, "kinetic_energy_and_motion": "O 42%, N 28%, P 18%; shifts PNO₃ groups"}, {"frequency_cm-1": 168, "symmetry": "B2g", "area_percent_of_strongest": 34, "kinetic_energy_and_motion": "O 79%; turns PNO₃ groups"}, {"frequency_cm-1": 173, "symmetry": "B1g", "area_percent_of_strongest": 5, "kinetic_energy_and_motion": "N 35%, O 34%, P 16%"}, {"frequency_cm-1": 178, "symmetry": "B3g", "area_percent_of_strongest": 24, "kinetic_energy_and_motion": "O 80%; turns PNO₃ groups"}, {"frequency_cm-1": 179, "symmetry": "Ag", "area_percent_of_strongest": 14, "kinetic_energy_and_motion": "O 66%, P 18%; shifts PNO₃ groups"}, {"frequency_cm-1": 187, "symmetry": "B2g", "area_percent_of_strongest": "<1", "kinetic_energy_and_motion": "O 40%, Ba 25%, P 22%; shifts PNO₃ groups"}, {"frequency_cm-1": 188, "symmetry": "B1g", "area_percent_of_strongest": 9, "kinetic_energy_and_motion": "O 87%; turns PNO₃ groups"}, {"frequency_cm-1": 204, "symmetry": "Ag", "area_percent_of_strongest": 14, "kinetic_energy_and_motion": "O 40%, N 37%, P 19%"}, {"frequency_cm-1": 234, "symmetry": "B2g", "area_percent_of_strongest": "<1", "kinetic_energy_and_motion": "O 35%, P 33%, N 30%; shifts PNO₃ groups"}, {"frequency_cm-1": 398, "symmetry": "Ag", "area_percent_of_strongest": 3, "kinetic_energy_and_motion": "O 70%, N 29%; bends PNO₃ groups"}, {"frequency_cm-1": 414, "symmetry": "B1g", "area_percent_of_strongest": 11, "kinetic_energy_and_motion": "O 76%, N 24%; bends PNO₃ groups"}, {"frequency_cm-1": 415, "symmetry": "B2g", "area_percent_of_strongest": 12, "kinetic_energy_and_motion": "O 73%, N 26%; bends PNO₃ groups"}, {"frequency_cm-1": 415, "symmetry": "B3g", "area_percent_of_strongest": 3, "kinetic_energy_and_motion": "O 76%, N 24%; bends PNO₃ groups"}, {"frequency_cm-1": 551, "symmetry": "Ag", "area_percent_of_strongest": 7, "kinetic_energy_and_motion": "O 57%, P 26%, N 16%; bends PNO₃ groups"}, {"frequency_cm-1": 552, "symmetry": "B2g", "area_percent_of_strongest": 11, "kinetic_energy_and_motion": "O 57%, P 23%, N 19%; bends PNO₃ groups"}, {"frequency_cm-1": 552, "symmetry": "B3g", "area_percent_of_strongest": 11, "kinetic_energy_and_motion": "O 48%, N 26%, P 26%; bends PNO₃ groups"}, {"frequency_cm-1": 554, "symmetry": "B1g", "area_percent_of_strongest": "<1", "kinetic_energy_and_motion": "O 49%, N 26%, P 25%; bends PNO₃ groups"}, {"frequency_cm-1": 571, "symmetry": "Ag", "area_percent_of_strongest": 11, "kinetic_energy_and_motion": "O 51%, N 27%, P 22%; bends PNO₃ groups"}, {"frequency_cm-1": 584, "symmetry": "B2g", "area_percent_of_strongest": "<1", "kinetic_energy_and_motion": "O 57%, N 24%, P 18%; bends PNO₃ groups"}, {"frequency_cm-1": 880, "symmetry": "Ag", "area_percent_of_strongest": 39, "kinetic_energy_and_motion": "O 84%; stretches P–O symmetrically"}, {"frequency_cm-1": 880, "symmetry": "B2g", "area_percent_of_strongest": 1, "kinetic_energy_and_motion": "O 83%; stretches P–O symmetrically"}, {"frequency_cm-1": 890, "symmetry": "B1g", "area_percent_of_strongest": 2, "kinetic_energy_and_motion": "O 57%, P 43%; stretches P–O antisymmetrically"}, {"frequency_cm-1": 893, "symmetry": "B3g", "area_percent_of_strongest": 8, "kinetic_energy_and_motion": "O 57%, P 43%; stretches P–O antisymmetrically"}, {"frequency_cm-1": 905, "symmetry": "Ag", "area_percent_of_strongest": 17, "kinetic_energy_and_motion": "O 55%, P 44%; stretches P–O antisymmetrically"}, {"frequency_cm-1": 936, "symmetry": "B2g", "area_percent_of_strongest": "<1", "kinetic_energy_and_motion": "O 56%, P 43%; stretches P–O antisymmetrically"}, {"frequency_cm-1": 1040, "symmetry": "Ag", "area_percent_of_strongest": 100, "kinetic_energy_and_motion": "N 63%, P 36%; stretches P–N"}, {"frequency_cm-1": 1048, "symmetry": "B2g", "area_percent_of_strongest": "<1", "kinetic_energy_and_motion": "N 62%, P 36%; stretches P–N"}], "optical_modes_by_where_symmetry_allows_them": {"Raman": "13Ag + 8B1g + 13B2g + 8B3g", "infrared": "12B1u + 7B2u + 12B3u", "neither Raman nor infrared": "8Au"}, "mean_electronic_permittivity": 3.62}, "ground_state": {"method": "r²SCAN", "program": "dft", "energy_above_hull_meV_per_atom": 0, "magnetic_order": "none"}, "notes_on_the_results": {"notes": ["In the vibration at 1040 cm⁻¹, with the largest move of an atom taken as 0.1 Å, the first-order changes of length include +0.01 to +0.04 Å for P–O (1.58 Å long), −0.15 Å for P–N (1.58 Å long) and −0.01 to +0.10 Å for Ba–N (2.74 to 3.00 Å long, and changing most at 2.86).", "For the three strongest lines, the sites with at least 15% of the kinetic energy are: N (63%) and P (36%) in the Ag line at 1040 cm⁻¹; O2 (52%) and O1 (33%) in the Ag line at 880 cm⁻¹; O1 (50%) and O2 (29%) in the B2g line at 168 cm⁻¹. An element's sites are numbered in the structure's order.", "A separate calculation of its harmonic spectrum, by frozen waves, found no imaginary mode at its own wavevectors."]}, "run_times": {"this_property": ["r²SCAN DFPT Γ-point phonons, permittivity and Born charges with their ground state (28 atoms, 24 k-points, further k-points of its own for the field's response): 64 s on 16 vCPUs (AMD EPYC).", "r²SCAN DFPT Raman tensors and χ⁽²⁾ with their ground state (28 atoms, 12 k-points, 36-point k-mesh for the density and further k-points of its own for the field's response): 2.6 min on 16 vCPUs (Intel Xeon).", "Together these used 59 vCPU-minutes."]}}